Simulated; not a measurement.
{"material": "amorphous SiO₂/largely crystalline HfO₂ with an oxide layer of 50% Al and 50% Mg", "family": "dipole layers between amorphous silica and largely crystalline hafnia", "design": {"dopant": "Al", "codopant": "Mg", "share": 50}, "added_cations_1e14_per_cm2": {"Al": 3.63, "Mg": 3.63}, "method": "Learned potentials made this structure. NEP89 quenched the two films, and PET-MAD relaxed them, and then, with every mass set to 25 u, melted the middle of the stack at 5000 K, held it at 3200 K for 4.5 ps, cooled it to 1400 K in 9 ps and then to 100 K, and relaxed it. r²SCAN at 500 eV (PAW, Γ point, dipole correction) then relaxed it for up to 12 steps, towards 0.12 eV/Å. Atoms tagged 0 stayed where the potentials put them, and those tagged 2 moved as one body. The undoped stacks' and crystalline oxides' values were calculated beforehand in the DFT code, with the same PAW files. A threshold shift is the vacuum step of a blank, which is the same stack with a layer of HfO₂, less this stack's.", "check_against_measurements": "This method missed its check: for six elements, differences between mean shifts were 0.32 V off, where 0.25 was allowed and predicting no change gives 0.44. That supports a large change's direction, and not its size. The other quantities are unchecked. Measured with Al alone, in other stacks: +40 mV for each 10¹⁴/cm² (Suarez-Segovia et al., IEEE Electron Device Letters), and +0.12 V for 0.56 nm of its oxide (Zheng et al., IEEE Transactions on Electron Devices, 2022).", "limits": "There is no silicon channel, gate metal or fixed charge, and the layer was put at the interface by hand. The potentials have no explicit long-range electrostatics. PET-MAD's energies favour large dipoles more than r²SCAN's do, so it probably exaggerates differences between layers. The slab's free faces can set its gap. The melt's height is fixed by an assumed volume for each oxide, which the added thickness mostly repeats.", "note": "This is one small glass. Its step scatters from glass to glass by 0.6 to 1.2 V, depending on the layer, so only the mean of many is a prediction. A state's shares are as the DFT code divides it among the atoms, and another division would give other shares.", "zero_of_the_shifts": "The blank only adds HfO₂ to HfO₂, which should shift nothing, yet its vacuum step lies 0.26 ± 0.05 V from that of the stack with no layer, for an unknown cause. So the zero of these shifts is unsure by about that much, and those from the blank were mostly more negative than the measured ones.", "threshold_shift_of_all_cells_V": {"mean": -0.264, "standard_error": 0.083, "cells": 128, "mean_from_the_stack_with_no_layer": 0.0}, "r2SCAN": {"vacuum_step_hafnia_less_silica_eV": -1.585, "slab_gap_eV": 4.261, "highest_filled_state_shares": {"Si": 0.04, "O": 0.95, "Hf": 0.0, "Mg": 0.02, "Al": 0.0}, "lowest_empty_state_shares": {"Si": 0.0, "O": 0.4, "Hf": 0.59, "Mg": 0.01, "Al": 0.0}, "threshold_shift_V": -0.281, "largest_force_left_eV_per_angstrom": 0.113, "dopants": {"Al": {"effective_coordination_number": 4.16, "oxygen_bond_angstrom": 1.79, "share_of_its_oxygens_on_Si": 0.43, "share_of_its_oxygens_on_Hf": 0.64}, "Mg": {"effective_coordination_number": 4.17, "oxygen_bond_angstrom": 2.007, "share_of_its_oxygens_on_Si": 0.24, "share_of_its_oxygens_on_Hf": 0.76}}, "Si_O_Si_bridges": 43, "oxygens_on_one_Si": 10, "O_O_bonds": 0}, "structure_from_the_learned_potentials": {"cell_angstrom": [10.5, 10.5, 28.0], "elements": "Si O O O O Si O Si O O O O O O O O Si O O O O Si Si O Si Si Si Si O O O O O O O O O Si O O O Si Si O O O Si O Si Si Si Si O O Si O O O O O O O Si Si O O Si Si O Si O O O O O O O Hf O O O O O O Hf Hf Hf Hf Hf Hf Hf O O Hf Hf Hf Hf Hf Hf Hf Hf Hf Hf O O O O O Hf O O O Hf O O Hf O O O O O O O O O O O O O Hf O O Hf O O O O O Hf O O O O O Mg Al O Mg O Mg Al Al O O O O Al O O Mg O O", "tags": "000001100110010111111111100010001000000110111110011101001001010011111110221112121112121112222121111112212212211121221112221222122211222211122112111111111111111111", "positions_angstrom": [[9.438, 1.567, 7.203], [3.667, 6.087, 7.362], [10.252, 8.343, 5.582], [7.912, 2.169, 7.356], [0.241, 3.894, 8.484], [9.987, 9.258, 11.853], [8.652, 2.438, 14.884], [0.986, 3.529, 7.11], [6.335, 0.138, 7.117], [5.628, 2.431, 11.584], [3.832, 8.171, 13.602], [3.45, 8.221, 8.885], [4.907, 9.695, 5.225], [1.72, 1.866, 10.355], [9.073, 8.654, 8.081], [2.889, 4.027, 11.149], [2.191, 5.45, 11.492], [7.746, 2.811, 10.12], [1.192, 5.783, 10.248], [5.319, 2.939, 14.315], [1.59, 5.298, 13.018], [6.365, 6.66, 10.531], [8.538, 3.783, 14.058], [8.823, 9.376, 13.022], [10.4, 5.106, 9.52], [6.342, 1.71, 7.472], [2.511, 9.424, 8.295], [1.383, 8.343, 5.786], [0.886, 2.867, 12.519], [2.467, 2.821, 7.233], [5.47, 8.047, 7.166], [5.261, 2.635, 6.656], [9.572, 4.527, 10.769], [9.355, 0.16, 6.422], [1.267, 4.969, 6.436], [10.402, 2.577, 6.347], [9.43, 6.233, 8.822], [3.481, 10.419, 5.637], [10.253, 1.352, 8.597], [1.642, 10.089, 9.432], [5.289, 6.425, 9.351], [2.72, 5.62, 6.116], [4.978, 1.982, 12.995], [8.103, 3.437, 12.57], [5.779, 1.753, 8.993], [5.731, 7.368, 11.88], [2.253, 2.628, 11.657], [7.583, 8.795, 5.837], [6.082, 9.27, 6.302], [6.559, 1.719, 10.415], [4.401, 6.889, 12.74], [8.96, 7.697, 9.356], [2.229, 6.995, 5.352], [10.316, 0.187, 11.137], [9.071, 9.065, 6.493], [2.196, 9.582, 5.067], [3.614, 8.747, 17.068], [1.453, 8.596, 7.392], [3.56, 4.339, 5.449], [7.448, 7.675, 9.915], [3.37, 10.364, 7.277], [9.813, 8.201, 10.644], [4.518, 7.212, 8.174], [3.714, 2.834, 6.136], [9.986, 4.512, 14.187], [7.038, 5.266, 10.962], [0.956, 3.963, 13.74], [8.079, 4.032, 11.081], [5.452, 0.472, 13.352], [0.636, 0.781, 9.85], [7.093, 0.304, 10.867], [3.457, 1.497, 5.206], [0.261, 9.826, 20.907], [3.765, 2.052, 21.115], [0.597, 8.636, 12.906], [1.775, 3.118, 14.852], [5.405, 0.491, 18.099], [7.264, 0.58, 22.495], [5.804, 3.288, 19.243], [7.259, 9.826, 20.908], [3.366, 6.144, 17.588], [7.263, 8.058, 17.57], [9.136, 0.637, 18.362], [5.511, 6.987, 22.926], [7.299, 4.795, 18.873], [3.763, 0.578, 22.494], [0.045, 4.505, 18.815], [7.082, 10.023, 17.006], [3.761, 9.973, 18.756], [2.012, 8.417, 21.391], [9.012, 3.17, 21.411], [9.01, 4.544, 22.88], [2.013, 1.73, 22.931], [9.97, 8.86, 14.931], [5.512, 8.417, 21.391], [0.219, 9.969, 18.825], [1.907, 7.564, 17.229], [4.0, 4.429, 18.62], [9.433, 1.658, 16.504], [5.187, 7.373, 17.483], [5.167, 2.152, 16.551], [7.261, 5.836, 22.506], [3.761, 5.837, 22.505], [5.128, 8.523, 19.208], [9.011, 6.986, 22.926], [5.51, 9.791, 22.858], [0.488, 6.136, 17.692], [2.01, 4.544, 22.88], [5.513, 3.169, 21.412], [5.278, 4.156, 16.579], [8.904, 7.342, 15.445], [1.959, 0.564, 18.738], [0.261, 5.836, 22.504], [5.892, 9.511, 15.694], [3.76, 4.577, 20.926], [0.263, 0.58, 22.494], [1.965, 3.822, 19.204], [3.722, 1.119, 15.682], [0.039, 3.114, 17.39], [0.261, 4.578, 20.924], [5.512, 4.545, 22.879], [7.262, 4.578, 20.925], [1.933, 8.5, 19.119], [0.262, 2.055, 21.116], [9.015, 9.789, 22.859], [2.011, 6.986, 22.924], [2.325, 10.313, 14.054], [3.762, 7.3, 21.109], [0.261, 7.3, 21.107], [9.012, 8.416, 21.391], [8.994, 5.889, 19.372], [8.757, 3.291, 19.286], [2.014, 3.169, 21.411], [9.013, 1.729, 22.933], [7.262, 7.3, 21.108], [7.264, 2.054, 21.117], [8.114, 5.468, 17.131], [5.865, 6.522, 15.735], [9.152, 7.243, 17.868], [5.515, 1.729, 22.933], [2.013, 9.791, 22.859], [0.788, 0.933, 16.086], [9.278, 8.564, 19.339], [3.757, 9.825, 20.906], [1.79, 2.214, 17.687], [5.49, 4.74, 14.87], [8.754, 10.218, 15.784], [6.998, 10.066, 12.572], [3.34, 1.965, 12.685], [7.395, 1.707, 19.056], [7.574, 6.219, 15.649], [2.12, 1.326, 14.925], [7.235, 1.701, 17.008], [1.411, 7.935, 15.23], [0.054, 8.724, 17.147], [3.655, 2.682, 17.754], [2.136, 8.632, 13.762], [7.375, 4.848, 14.56], [5.604, 5.866, 18.795], [4.333, 9.978, 14.645], [4.647, 5.563, 13.583], [3.244, 6.659, 11.609]]}, "structure_after_r2SCAN": {"cell_angstrom": [10.5, 10.5, 28.0], "elements": "Si O O O O Si O Si O O O O O O O O Si O O O O Si Si O Si Si Si Si O O O O O O O O O Si O O O Si Si O O O Si O Si Si Si Si O O Si O O O O O O O Si Si O O Si Si O Si O O O O O O O Hf O O O O O O Hf Hf Hf Hf Hf Hf Hf O O Hf Hf Hf Hf Hf Hf Hf Hf Hf Hf O O O O O Hf O O O Hf O O Hf O O O O O O O O O O O O O Hf O O Hf O O O O O Hf O O O O O Mg Al O Mg O Mg Al Al O O O O Al O O Mg O O", "tags": "000001100110010111111111100010001000000110111110011101001001010011111110221112121112121112222121111112212212211121221112221222122211222211122112111111111111111111", "positions_angstrom": [[9.438, 1.567, 7.203], [3.667, 6.087, 7.362], [10.252, 8.343, 5.582], [7.912, 2.169, 7.356], [0.241, 3.894, 8.484], [9.935, 9.358, 11.785], [8.239, 2.544, 14.712], [0.986, 3.529, 7.11], [6.335, 0.138, 7.117], [5.464, 2.544, 11.538], [3.805, 8.242, 13.6], [3.45, 8.221, 8.885], [4.907, 9.695, 5.225], [1.723, 1.934, 10.335], [9.073, 8.654, 8.081], [2.836, 4.123, 11.166], [2.119, 5.54, 11.497], [7.516, 3.066, 9.968], [1.158, 5.835, 10.223], [5.196, 3.159, 14.255], [1.474, 5.347, 13.002], [6.331, 6.761, 10.508], [8.377, 3.896, 13.906], [8.825, 9.624, 12.976], [10.399, 5.115, 9.499], [6.342, 1.71, 7.472], [2.511, 9.424, 8.295], [1.383, 8.343, 5.786], [0.841, 2.888, 12.527], [2.467, 2.821, 7.233], [5.47, 8.047, 7.166], [5.261, 2.635, 6.656], [9.579, 4.497, 10.731], [9.355, 0.16, 6.422], [1.267, 4.969, 6.436], [10.402, 2.577, 6.347], [9.43, 6.233, 8.822], [3.481, 10.419, 5.637], [10.253, 1.352, 8.597], [1.679, 10.13, 9.436], [5.273, 6.402, 9.345], [2.72, 5.62, 6.116], [4.885, 2.144, 12.993], [8.032, 3.446, 12.423], [5.72, 1.71, 8.974], [5.633, 7.458, 11.802], [2.201, 2.717, 11.637], [7.583, 8.795, 5.837], [6.082, 9.27, 6.302], [6.469, 1.88, 10.394], [4.33, 7.0, 12.683], [8.921, 7.699, 9.34], [2.229, 6.995, 5.352], [10.295, 0.266, 11.071], [9.071, 9.065, 6.493], [2.196, 9.582, 5.067], [3.379, 9.039, 16.802], [1.453, 8.596, 7.392], [3.56, 4.339, 5.449], [7.383, 7.751, 9.81], [3.37, 10.364, 7.277], [9.718, 8.239, 10.644], [4.518, 7.212, 8.174], [3.714, 2.834, 6.136], [9.864, 4.496, 14.134], [7.114, 5.463, 11.025], [0.854, 4.013, 13.727], [8.038, 4.152, 10.989], [5.439, 0.697, 13.485], [0.665, 0.822, 9.824], [7.143, 0.584, 10.98], [3.457, 1.497, 5.206], [0.064, 10.151, 20.613], [3.569, 2.377, 20.821], [0.557, 8.755, 12.793], [1.635, 3.184, 14.891], [5.174, 0.871, 17.972], [7.067, 0.905, 22.201], [5.602, 3.6, 19.006], [7.063, 10.151, 20.614], [3.264, 6.406, 17.255], [7.144, 8.152, 17.416], [8.955, 0.89, 18.159], [5.315, 7.312, 22.632], [7.086, 5.098, 18.518], [3.567, 0.903, 22.2], [-0.18, 4.692, 18.489], [6.895, 10.173, 17.12], [3.536, 10.278, 18.449], [1.815, 8.742, 21.097], [8.816, 3.495, 21.117], [8.814, 4.869, 22.586], [1.817, 2.055, 22.637], [9.951, 9.254, 14.833], [5.316, 8.742, 21.097], [0.062, 10.265, 18.58], [1.766, 7.786, 17.021], [3.84, 4.794, 18.418], [9.171, 1.761, 16.237], [5.054, 7.698, 17.125], [5.032, 2.404, 16.373], [7.065, 6.161, 22.211], [3.565, 6.162, 22.211], [5.017, 8.892, 18.853], [8.815, 7.31, 22.632], [5.314, 10.116, 22.564], [0.376, 6.345, 17.479], [1.813, 4.869, 22.586], [5.317, 3.494, 21.118], [5.473, 4.387, 16.466], [8.884, 7.624, 15.294], [1.748, 0.889, 18.228], [0.065, 6.161, 22.21], [5.64, 9.529, 15.879], [3.564, 4.902, 20.632], [0.066, 0.905, 22.2], [1.754, 4.102, 18.912], [3.487, 1.299, 15.622], [-0.154, 3.201, 17.082], [0.064, 4.903, 20.63], [5.315, 4.87, 22.585], [7.066, 4.903, 20.631], [1.785, 8.828, 18.905], [0.066, 2.38, 20.821], [8.818, 10.114, 22.565], [1.814, 7.311, 22.63], [2.389, 10.385, 13.824], [3.566, 7.625, 20.815], [0.065, 7.624, 20.813], [8.816, 8.74, 21.097], [8.803, 6.138, 19.098], [8.542, 3.565, 18.992], [1.818, 3.494, 21.117], [8.817, 2.054, 22.639], [7.065, 7.624, 20.814], [7.068, 2.379, 20.822], [8.116, 5.64, 16.83], [5.851, 6.736, 15.47], [9.052, 7.48, 17.613], [5.318, 2.054, 22.639], [1.817, 10.116, 22.565], [0.312, 0.801, 15.308], [9.088, 8.866, 19.052], [3.561, 10.15, 20.612], [1.717, 2.626, 17.246], [5.49, 4.981, 14.757], [8.397, 10.316, 15.72], [7.157, 10.603, 12.78], [3.242, 2.077, 12.732], [7.191, 2.054, 18.83], [7.582, 6.47, 15.382], [1.982, 1.38, 14.624], [7.055, 1.852, 16.841], [1.316, 8.109, 15.076], [-0.027, 9.0, 16.954], [3.52, 3.143, 17.424], [2.1, 8.713, 13.613], [7.319, 5.084, 14.288], [5.436, 6.207, 18.54], [4.22, 10.095, 14.661], [4.532, 5.628, 13.456], [3.098, 6.805, 11.614]]}, "run_times": ["melt and quench of 2 cells with the learned potential PET-MAD, 64 runs (162 atoms): 2,383 to 5,736 s each on 4 vCPUs (AMD EPYC, Intel Xeon).", "r²SCAN relaxation, 128 runs (162 atoms): 90 to 1,083 s each on 16 vCPUs (AMD EPYC, Intel Xeon).", "HSE06 single point, 4 runs (162 atoms): 473 to 665 s each on 16 vCPUs (AMD EPYC, Intel Xeon)."]}